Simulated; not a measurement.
{"formula": "BaCuAl", "space_group": "P4/nmm", "property": "magnetic ground state among collinear orders", "method": {"name": "r²SCAN+rVV10", "program": "dft", "known_error": "On metals with no moment on V to Ni or in an f shell in our tests, it told rightly whether a magnet has a net moment or is an antiferromagnet in 4 of 7, gave moments to 7 of 18 that have no magnetic order, and made weak magnets' moments several times too large. Its competing phases and elements may have used any of our builds. Put on one zero, their energies agreed within 0.13 meV per atom in nine of ten, but about one magnetic run in fifty ended in another state."}, "notes": ["The moments are spins alone, and a site's is that within a sphere whose radius is about 0.4 of its atom's shortest bond."], "caution": "Some of these results are doubtful; see the notes after them.", "values": {"magnetic_order": "ferromagnetic", "kind_of_order_is_decided_in_this_method": false, "net_moment_μB_per_formula_unit": 0.34, "magnetisation_T": 0.045, "site_moments_μB": {"Ba": 0.05}, "spin_polarisation_at_fermi_level_percent": -5, "list_of_orders": [{"order": "parallel spins", "energy_meV_per_magnetic_atom": 0}, {"order": "no moments", "energy_meV_per_magnetic_atom": 14.7}]}, "structure": {"origin_choice": 2, "cell": {"a": 4.201, "c": 9.759}, "sites": [["Ba", "2c", 0.25, 0.25, 0.2987], ["Cu", "2c", 0.25, 0.25, 0.8671], ["Al", "2a", 0.75, 0.25, 0]], "relaxed_in": "r²SCAN+rVV10", "starting_structure": "a calculated one from the Alexandria database"}, "ground_state": {"method": "r²SCAN+rVV10", "program": "dft", "energy_above_hull_meV_per_atom": 56}, "notes_on_the_results": {"notes": ["By their coarse meshes of k-points, the list's energies can be several meV off.", "The polarisation is averaged over about 0.1 eV, and is negative since it favours the minority spin.", "The magnetic order is undecided, since no order with opposed spins was tried. The values are for parallel spins. DFT often gives a metal weak moments that the real one lacks, so this one's may not be real.", "This is the lowest state found from two collinear starts. The list's distances and energies, per Ba, are from rougher runs with fewer k-points, on the structure relaxed from parallel spins. With the two compared states relaxed and with the full k-points, the best other state lies 19.9 meV per Ba higher. Most of the moment lies outside the spheres of the atoms that count as magnetic, so these energies aren't couplings between those atoms' spins."]}}